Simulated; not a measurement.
{"formula": "RbKSeO3", "space_group": "P-3m1", "property": "band gap", "method": {"name": "HSE06, without phonons or spin–orbit coupling, but for the values that name the coupling", "program": "dft", "known_error": "In our tests on crystals other than halides to which it gave 4 to 6 eV, HSE06 missed 14 measured band gaps by 0.4 eV on average, nearly always too narrow, and 28 edges of absorption by as much, either way."}, "structure": {"cell": {"a": 6.185, "c": 7.173}, "sites": [["Rb", "2d", "1/3", "2/3", 0.1508], ["K", "1a", 0, 0, 0], ["K", "1b", 0, 0, 0.5], ["Se", "2d", "1/3", "2/3", 0.6653], ["O", "6i", 0.1902, 0.8098, 0.7661]], "relaxed_in": "r²SCAN", "starting_structure": "a calculated one from the Open Quantum Materials Database"}, "values": {"band_gap_eV": 5.7, "gap_type": "indirect", "valence_top_at": "A", "conduction_bottom_at": "K", "least_direct_gap_eV": 5.94, "least_direct_gap_at": "K", "band_gap_with_spin_orbit_eV": 5.7}, "ground_state": {"method": "r²SCAN", "program": "dft", "energy_above_hull_meV_per_atom": 0, "band_gap_eV": 4.75, "magnetic_order": "none"}, "notes_on_the_results": {"notes": ["Spin–orbit coupling doesn't change the gap in r²SCAN on this structure, and so is taken not to change HSE06's.", "The remaining notes are on the crystal's structure and ground state.", "The crystal's relaxation began in space group P-3 with 12 atoms in the primitive cell, and ended within 0.03 Å of the higher symmetry of space group P-3m1."]}, "run_times": {"this_property": ["HSE06 single point with band energies (12 atoms, 3×3×3 k-mesh, bands at 4 k-points): 17 s on 16 vCPUs (Intel Xeon).", "r²SCAN+SOC single point with band energies (12 atoms, 4×4×4 k-mesh, with a search for the band edges over many further k-points): 7 s on 16 vCPUs (Intel Xeon).", "Together these used 6.4 vCPU-minutes.", "Of these, the runs added for a study of the band edges with spin–orbit coupling (methods run: r²SCAN+SOC) used 1.9 vCPU-minutes.", "A calculation may also rest on runs that weren't added for it."]}}